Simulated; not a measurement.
{"formula": "NiPt3Te8", "space_group": "C2/m", "property": "relaxed structure and formation energy", "method": {"name": "r²SCAN+rVV10", "program": "our DFT code", "known_error": "On layered crystals in our tests, it missed measured formation enthalpies by 0.08 eV per atom and volumes by 1.9% on average. Its competing phases and elements may have used any of our builds. Put on one zero, their energies agreed within 0.13 meV per atom in nine of ten, but about one magnetic run in fifty ended in another state."}, "notes": ["A learned potential took the relaxation's first steps, and DFT finished it. No distortion of lower symmetry was looked for, except any that an order of spins or orbitals brings, so the crystal may be unstable against one.", "The values with spin–orbit coupling rest on a further run, with no atom moved and the spins started along c. All the others leave it out. In our tests on six compounds, our DFT code and VASP differed by 0.01 eV per atom on average in the coupling's effect on the formation energy.", "The hull is built from a list of measured and predicted phases of these elements, in the same method. Most of those were relaxed by a learned potential and then loosely by DFT, which in a few left the potential's cell as it was.", "In our tests the cohesive energies of 22 transition metals missed by 0.4 eV per atom on average, and a compound carries its elements' errors in proportion.", "The states at the Fermi level are averaged over about 0.1 eV.", "A label such as Pt1 counts that element's sites, in the structure's order.", "The formation energy is relative to ferromagnetic fcc Ni, fcc Pt and trigonal Te.", "Our list of phases has no other structure of this formula, so none was compared."], "caution": "Some of these results are doubtful; see the notes after them.", "values": {"formation_energy_eV_per_atom": -0.376, "energy_above_hull_meV_per_atom": 5, "cohesive_energy_eV_per_atom": 3.99, "band_gap_eV": 0.0, "states_at_fermi_level_per_eV_per_atom": 0.36, "unenhanced_sommerfeld_coefficient_mJ_per_K2_per_mol_of_atoms": 0.85, "density_g_per_cm3": 9.45, "volume_Å3_per_atom": 24.39, "magnetic_order": "ferromagnetic", "kind_of_order_is_decided_in_this_method": true, "net_moment_μB_per_formula_unit": 0.74, "formation_energy_with_spin_orbit_eV_per_atom": -0.356, "band_gap_with_spin_orbit_eV": 0.0, "states_at_fermi_level_with_spin_orbit_per_eV_per_atom": 0.36, "dimensions_of_bonding": 2, "is_polar": false, "nearest_neighbours_Å": {"Ni–Te": 2.62, "Pt–Te": 2.68}, "neighbours": {"Ni": "6 Te (4 at 2.62 and 2 at 2.64 Å) [NiTe₆ octahedron, angles 84 to 96°]", "Pt1": "6 Te (2 at 2.68 and 4 at 2.70 Å) [PtTe₆ octahedron, angles 81 to 99°]", "Pt2": "6 Te (2 at 2.68, 2 at 2.69 and 2 at 2.71 Å) [PtTe₆ octahedron, angles 81 to 99°]", "Te1": "1 Ni at 2.64 Å and 2 Pt at 2.71 Å", "Te2": "3 Pt at 2.68 Å", "Te3": "1 Ni at 2.62 Å and 2 Pt at 2.69 and 2.70 Å"}, "shortest_distances_of_other_pairs_Å": {"Ni–Pt": 4.0, "Pt–Pt": 4.0}, "lowest_mixture_of_other_formulas": [{"formula": "PtTe2", "space_group": "P-3m1", "share_of_atoms": 0.75, "formation_energy_eV_per_atom": -0.427, "structure_is_from": "the Materials Project"}, {"formula": "NiTe2", "space_group": "P-3m1", "share_of_atoms": 0.25, "formation_energy_eV_per_atom": -0.245, "structure_is_from": "the Materials Project"}], "energy_above_that_mixture_meV_per_atom": 5}, "structure": {"cell": {"a": 10.568, "b": 7.995, "c": 8.696, "beta": 127.2}, "sites": [["Ni", "2a", 0, 0, 0], ["Pt", "2b", 0, 0.5, 0], ["Pt", "4f", 0.25, 0.25, 0.5], ["Te", "4i", 0.0331, 0, 0.3267], ["Te", "4i", 0.4615, 0, 0.6655], ["Te", "8j", 0.2075, 0.2434, 0.1621]], "relaxed_in": "r²SCAN+rVV10", "before_relaxation": {"source": "a calculated one from the Alexandria database", "space_group": "C2/m", "cell": {"a": 10.627, "b": 8.093, "c": 8.799, "beta": 127.15}, "sites": [["Ni", "2a", 0, 0, 0], ["Pt", "2b", 0, 0.5, 0], ["Pt", "4f", 0.25, 0.25, 0.5], ["Te", "4i", 0.0335, 0, 0.3249], ["Te", "4i", 0.4617, 0, 0.6663], ["Te", "8j", 0.2063, 0.2424, 0.1621]]}}, "notes_on_the_results": {"notes": ["Through its 6 Te, Ni shares edges with 6 Pt. Through its 6 Te, each Pt shares edges with 2 Ni and 4 Pt.", "The strongest bonds, judged by their lengths, form layers, and the shortest contact between those is Te–Te at 3.43 Å.", "The relaxed crystal is itself among the listed phases, one from Alexandria.", "DFT often gives a metal weak moments that the real one lacks, so this one's may not be real."]}, "run_times": {"relaxation_and_ground_state": ["The learned potential PET-OMat, first guess at the structure, which DFT may not use (12 atoms): 9 s on 4 vCPUs (AMD EPYC).", "Our DFT code, r²SCAN+rVV10 single point (12 atoms, 36 k-points, spin-polarised): 27 s on 4 vCPUs (AMD EPYC).", "Our DFT code, r²SCAN+rVV10 single point, 7 runs (light settings): from 7 s (12 atoms, 128 k-points) to 37 s (24 atoms, 64 k-points, spin-polarised) on 16 vCPUs (AMD EPYC), summing to 2.3 min.", "Our DFT code, r²SCAN+rVV10 relaxation, 6 runs (12 atoms): from 22 s (144 k-points, 6 steps) to 62 s (320 k-points, spin-polarised, 6 steps) on 16 vCPUs (AMD EPYC), summing to 3.7 min.", "Our DFT code, r²SCAN+rVV10 single point, 2 runs (24 atoms, 64 k-points, spin-polarised, light settings): 67 s to 1.8 min each on 16 vCPUs (AMD EPYC).", "Our DFT code, r²SCAN+rVV10 single point with band energies (12 atoms, 320 k-points, bands at 227 k-points, spin-polarised): 57 s on 16 vCPUs (AMD EPYC).", "Our DFT code, r²SCAN+rVV10 single point with density of states (12 atoms, 75 k-points, 600-point k-mesh for the density of states, spin-polarised): 37 s on 16 vCPUs (AMD EPYC).", "Our DFT code, r²SCAN+rVV10+SOC single point with density of states (12 atoms, 75 k-points, 600-point k-mesh for the density of states): 1.7 min on 16 vCPUs (AMD EPYC).", "Together these used 3.3 vCPU-hours."]}}